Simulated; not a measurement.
{"what": "The passage of one Ir atom through monolayer 1T-HfSe₂ with one Se vacancy in the upper face.", "series": ["Metals through monolayer 1T-HfSe₂ with one Se vacancy in the upper face (the metal changes)", "Ir through openings in monolayer 1T-HfSe₂ (the opening changes)", "Ir through sheets with one chalcogen vacancy in the upper face (the sheet changes)"], "method": "Plane-wave PAW DFT in our DFT code, with a smooth cutoff about 570 eV, Gaussian smearing of 0.01 eV, a dipole correction and a search for lower electronic states at each minimum and top. Structures, and every value that names no other method, are from r²SCAN+rVV10 on Γ alone, at its own lattice constant. The values of HSE06+rVV10, rev-vdW-DF2, RPBE are single points at those structures, and not their own minima or saddles. HSE06's rVV10 has our DFT code's own fitted damping. RPBE has no dispersion. Each value under energies includes the change that r²SCAN+rVV10 gave on a Γ-centred 3×3 k-mesh. The periodic cell is neutral, with one guest, and the sheet free-standing, with no substrate, metal film or field. Energies are static, with no zero-point or thermal terms, and with collinear spin and no spin–orbit coupling.", "search": "The learned potential PET-MAD-S 1.6 proposed the structures: it dropped the atom on up to ten spots of each face (or of one, where they're alike) and put it at 16 random places in the sheet, all within 2.8 Å of the defect's middle, and relaxed 13 ways through, of which 1 had its minima relaxed in DFT. The minima and tops given here were then relaxed in r²SCAN+rVV10, with every atom free and the cell fixed, the tops by a climbing elastic band. The atom was also dropped into the widest channel in r²SCAN+rVV10 itself. The path is the lowest over all those hops, which may be joined through copies by symmetry. Hops that looked far lower than the highest weren't climbed. No path was tried on which the atom stays behind in place of one of the sheet's, so a lower route may exist.", "lab_check": "The barriers are unchecked, as we found no measured one for a metal's passage through a known opening. Against related measurements, mostly on supported sheets or bulk crystals, r²SCAN+rVV10 missed two of our marks. Taking a top under the free atom's energy plus 0.3 eV as passable, it gave 4 of 5 reported outcomes (3 of them inferred with DFT's help), but not the only one that was blocked, Au at bilayer silica. For K on graphene it gave a binding 46% (0.46 eV) stronger, and a height just over 7% lower, than those on graphite, against marks of 25% and 7%. It met our marks on 6 bond lengths in graphene's holes (1.2% off on average; 4 are EXAFS fits of N-doped carbon powders) and on adatoms' sites and magnetism (5 of 6 right, but not Co's site).", "known_errors": "The search can miss a lower path or minimum. A second one, with other random starts and twice the effort, moved 5 of 58 random cases' barriers by over 0.1 eV: one down by 0.4 eV (53%), and four up by 8 to 14%. Another learned potential led DFT to a barrier over 0.1 eV lower in 2 of 27 (by 4 to 5%), and to such a deeper minimum in 1 of 28 (by 7% of its binding). Cells about twice as large moved 10 barriers by 0.05 eV on average (1.5% of their mean, but 45% of the smallest), and their binding energies by up to 7%, though the cases that depend most on the k-mesh weren't among them. In 4 cases VASP, on the same structures, differed by up to 0.02 eV in the barrier (at most 8%) and up to 0.13 eV in the binding energy (29% of that one).", "definitions": "A minimum counts if the guest has pulled none of the sheet's atoms from its place and lies within 3.6 Å of the defect's axis, or else only where no other was found. A landing is the lowest such one that an atom dropped from that side relaxed into, which can lie within the sheet, or at which the proposed paths stopped at over 2.1 Å from the middle on that side, if the way from there has the same top. A barrier is the path's top over that landing, so it leaves out the energy to get away again afterwards. The binding energy is the free atom's and the empty sheet's, less that of the deepest minimum that counts, which needn't lie on the path. A height is over the sheet's middle plane, as that lies about the atom. The solid metal is fcc Ir.", "doubts": ["Some of these results are doubtful; see the notes after them."], "empty_sheet": {"cell": "Hf16Se31", "unstrained_lattice_constant_A": 3.755, "faces_are_alike": false, "widest_straight_channel_radius_to_the_nuclei_A": 2.09, "cell_moment_muB": {"r²SCAN+rVV10": 0.0, "HSE06+rVV10": 0.0, "rev-vdW-DF2": 0.0, "RPBE": 0.0}, "highest_filled_and_lowest_empty_level_from_the_upper_vacuum_eV": {"r²SCAN+rVV10": [-4.99, -4.84], "HSE06+rVV10": [-5.04, -4.71]}, "about": "This is the lowest form that was found from starts near the plain cut. One whose atoms have hopped to other sites could be lower.", "largest_move_as_the_opening_relaxed_A": 0.43}, "free_atom_moment_muB": {"r²SCAN+rVV10": 3.0, "HSE06+rVV10": 3.0, "rev-vdW-DF2": 3.0, "RPBE": 3.0}, "outcome": "In r²SCAN+rVV10 the opening holds the atom 2.4 eV more tightly than the perfect sheet does, so getting away costs more than passing.", "energies": {"barrier_from_above_eV": {"r²SCAN+rVV10": 1.57, "HSE06+rVV10": 1.34, "rev-vdW-DF2": 1.78, "RPBE": 1.89}, "barrier_from_below_eV": {"r²SCAN+rVV10": 0.95, "HSE06+rVV10": 1.07, "rev-vdW-DF2": 1.03, "RPBE": 1.22}, "binding_energy_eV": {"r²SCAN+rVV10": 7.31, "HSE06+rVV10": 6.9, "rev-vdW-DF2": 7.49, "RPBE": 6.33}, "top_over_the_free_atom_eV": {"r²SCAN+rVV10": -5.74, "HSE06+rVV10": -5.57, "rev-vdW-DF2": -5.71, "RPBE": -4.43}, "deepest_minimum_over_the_solid_metal_eV": {"r²SCAN+rVV10": 0.27}, "top_over_the_solid_metal_eV": {"r²SCAN+rVV10": 1.84}, "deepest_minimum_over_an_adatom_on_the_perfect_sheet_eV": {"r²SCAN+rVV10": -2.43, "HSE06+rVV10": -2.12, "rev-vdW-DF2": -2.11, "RPBE": -2.02}, "top_over_an_adatom_on_the_perfect_sheet_eV": {"r²SCAN+rVV10": -0.86, "HSE06+rVV10": -0.78, "rev-vdW-DF2": -0.32, "RPBE": -0.13}}, "agreement": {"barrier_from_above": "The 4 functionals span 0.55 eV (35% of r²SCAN+rVV10's value), and agree on the sign.", "binding_energy": "The 4 functionals span 1.16 eV (16% of r²SCAN+rVV10's value), and agree on the sign.", "top_over_the_free_atom": "The 4 functionals span 1.31 eV (23% of r²SCAN+rVV10's value), and agree on the sign."}, "rates": {"about": "log₁₀ of the passages a second of an atom at the upper landing, by Arrhenius's law with an assumed, and not calculated, attempt frequency of 10¹³ per second. It leaves out getting away on the far side, and the atom's leaving by easier ways.", "at_100_C": {"r²SCAN+rVV10": -8.2, "HSE06+rVV10": -5.1, "rev-vdW-DF2": -11.0, "RPBE": -12.5, "spread_in_decades": 7.4}, "at_400_C": {"r²SCAN+rVV10": 1.2, "HSE06+rVV10": 3.0, "rev-vdW-DF2": -0.3, "RPBE": -1.2, "spread_in_decades": 4.1}}, "landing_from_above": {"height_A": 1.53, "nearest_neighbours_A": {"Hf": [2.52, 2.52, 2.52]}, "guest_hirshfeld_moment_muB": 0.02, "guest_bader_charge_e": -1.15, "largest_move_of_a_sheet_atom_A": 0.55, "cell_moment_muB": {"r²SCAN+rVV10": 1.0, "HSE06+rVV10": 1.0, "rev-vdW-DF2": 1.0, "RPBE": 1.0}, "about_the_moments": "On the finer k-mesh r²SCAN+rVV10 gives the cell 0.54 μB, so these moments, and the splitting of any levels, come partly from the coarser one.", "highest_filled_and_lowest_empty_level_from_the_upper_vacuum_eV": {"r²SCAN+rVV10": [-5.88, -5.85], "HSE06+rVV10": [-6.13, -5.94]}}, "landing_from_below": {"height_A": -1.16, "nearest_neighbours_A": {"Se": [2.47, 2.47, 2.47], "Hf": [2.61, 2.61, 2.61]}, "guest_hirshfeld_moment_muB": 0.03, "guest_bader_charge_e": -0.9, "largest_move_of_a_sheet_atom_A": 0.43, "cell_moment_muB": {"r²SCAN+rVV10": 1.0, "HSE06+rVV10": 1.0, "rev-vdW-DF2": 1.0, "RPBE": 1.0}, "about_the_moments": "On the finer k-mesh r²SCAN+rVV10 gives the cell 0.56 μB, so these moments, and the splitting of any levels, come partly from the coarser one.", "highest_filled_and_lowest_empty_level_from_the_upper_vacuum_eV": {"r²SCAN+rVV10": [-5.21, -5.06], "HSE06+rVV10": [-5.26, -4.93]}}, "top_of_the_path": {"height_A": 0.18, "nearest_neighbours_A": {"Hf": [2.48, 2.48, 2.53], "Se": [2.59]}, "guest_hirshfeld_moment_muB": 0.57, "guest_bader_charge_e": -0.95, "largest_move_of_a_sheet_atom_A": 0.38, "cell_moment_muB": {"r²SCAN+rVV10": 1.0, "HSE06+rVV10": 1.0, "rev-vdW-DF2": 1.0, "RPBE": 1.0}, "highest_filled_and_lowest_empty_level_from_the_upper_vacuum_eV": {"r²SCAN+rVV10": [-5.7, -5.01], "HSE06+rVV10": [-5.86, -4.91]}, "energy_of_bending_the_sheet_alone_eV": 1.16}, "path": {"about": "From above to below, in r²SCAN+rVV10, without the finer mesh. Energies count from the landing from above, and the images' include the smearing's entropy.", "steps": [{"minimum_eV": 0.0, "height_A": 1.53, "nearest_neighbours_A": {"Hf": [2.52, 2.52, 2.52]}}, {"hop": "climbed", "top_eV": 1.9, "images_height_A": [1.53, 1.27, 0.91, 0.18, -0.52, -1.02, -1.16], "images_eV": [0.0, 0.57, 1.09, 1.9, 1.35, 0.8, 0.71], "images_cell_moment_muB": [1.0, 1.0, 1.0, 1.0, 1.0, 1.0, 1.0]}, {"minimum_eV": 0.71, "height_A": -1.16, "nearest_neighbours_A": {"Se": [2.47, 2.47, 2.47], "Hf": [2.61, 2.61, 2.61]}}], "crosses_this_far_from_the_axis_A": 0.1}, "structures": {"about": "Cartesian positions in Å, from r²SCAN+rVV10, of the guest and of 24 of the sheet's atoms about its way.", "cell": [[15.019, 0.0, 0.0], [-7.51, 13.007, 0.0], [0.0, 0.0, 17.0]], "empty": ["Hf -2.17 1.26 -0.26", "Se -1.81 -1.05 -1.49", "Se -1.87 3.17 1.50", "Se -3.93 2.27 -1.70", "Hf 0.00 -2.51 -0.26", "Se 1.81 -3.20 1.50", "Se 0.00 -4.53 -1.70", "Hf 2.18 1.26 -0.26", "Se 3.68 0.04 1.50", "Se 1.81 -1.05 -1.49", "Hf 0.00 4.35 0.00", "Se 1.87 3.17 1.50", "Se 0.00 2.10 -1.49", "Se -1.89 5.42 -1.53", "Hf 3.77 -2.18 0.00", "Se 3.75 -4.35 -1.53", "Se 5.64 -1.08 -1.53", "Se 3.93 2.27 -1.70", "Se 1.89 5.42 -1.53", "Se -3.68 0.04 1.50", "Se -5.64 -1.08 -1.53", "Hf -3.77 -2.18 0.00", "Se -1.81 -3.20 1.50", "Se -3.75 -4.35 -1.53"], "landing_from_above": ["Ir 0.00 0.00 1.48", "Hf -1.74 1.00 -0.04", "Se -1.93 -1.11 -1.66", "Se -1.86 3.22 1.55", "Se -3.77 2.17 -1.55", "Hf 0.00 -2.01 -0.04", "Se 1.86 -3.22 1.54", "Se 0.00 -4.36 -1.56", "Hf 1.74 1.00 -0.04", "Se 3.71 0.00 1.55", "Se 1.93 -1.11 -1.66", "Hf 0.00 4.30 0.01", "Se 1.86 3.22 1.55", "Se 0.00 2.23 -1.66", "Se -1.88 5.43 -1.54", "Hf 3.73 -2.16 -0.01", "Se 3.76 -4.34 -1.55", "Se 5.64 -1.08 -1.54", "Se 3.77 2.17 -1.55", "Se 1.88 5.43 -1.54", "Se -3.70 0.00 1.55", "Se -5.64 -1.08 -1.54", "Hf -3.74 -2.17 -0.01", "Se -1.86 -3.22 1.54", "Se -3.76 -4.34 -1.55"], "landing_from_below": ["Ir 0.00 0.00 -1.30", "Hf -2.06 1.19 -0.23", "Se -2.10 -1.21 -1.76", "Se -1.86 3.15 1.51", "Se -3.89 2.24 -1.67", "Hf 0.00 -2.38 -0.23", "Se 1.80 -3.19 1.51", "Se 0.00 -4.49 -1.67", "Hf 2.06 1.19 -0.24", "Se 3.66 0.04 1.51", "Se 2.10 -1.21 -1.76", "Hf 0.00 4.33 0.01", "Se 1.86 3.15 1.51", "Se 0.00 2.43 -1.76", "Se -1.90 5.46 -1.50", "Hf 3.75 -2.16 0.01", "Se 3.78 -4.38 -1.50", "Se 5.68 -1.09 -1.50", "Se 3.89 2.24 -1.67", "Se 1.90 5.46 -1.50", "Se -3.66 0.04 1.51", "Se -5.68 -1.09 -1.50", "Hf -3.75 -2.16 0.01", "Se -1.80 -3.19 1.51", "Se -3.78 -4.38 -1.50"], "top_of_the_path": ["Ir -0.06 -0.04 0.16", "Hf -2.18 1.26 0.12", "Se -1.83 -1.05 -1.44", "Se -1.89 3.35 1.62", "Se -3.87 2.23 -1.59", "Hf 0.01 -2.52 0.12", "Se 1.96 -3.31 1.62", "Se 0.00 -4.47 -1.59", "Hf 2.08 1.20 -0.40", "Se 3.69 0.08 1.43", "Se 1.90 -1.21 -1.60", "Hf 0.01 4.30 -0.04", "Se 1.92 3.16 1.43", "Se -0.10 2.25 -1.60", "Se -1.90 5.44 -1.54", "Hf 3.73 -2.14 -0.04", "Se 3.77 -4.36 -1.54", "Se 5.67 -1.10 -1.57", "Se 3.97 2.29 -1.78", "Se 1.89 5.46 -1.57", "Se -3.84 0.02 1.66", "Se -5.59 -1.09 -1.50", "Hf -3.71 -2.14 0.07", "Se -1.90 -3.34 1.66", "Se -3.74 -4.30 -1.50"]}, "notes_on_the_results": {"doubts": ["The finer k-mesh moved r²SCAN+rVV10's barrier from 1.89 to 1.57 eV, so it probably depends on the cell's size too. On that mesh the guest leaves a band partly filled, which at this coverage costs an energy that a lone atom wouldn't pay."]}, "run_times": ["relaxation with r²SCAN+rVV10 in our DFT code (3 atoms): 8 s on 8 vCPUs (AMD EPYC).", "starting structures, relaxed by the learned potential PET-MAD-S 1.6 (47 atoms): 27 s on 4 vCPUs (AMD EPYC).", "r²SCAN+rVV10 relaxations in our DFT code, with searches for lower electronic states, 21 runs (47 to 48 atoms): 92 to 590 s each on 16 vCPUs (AMD EPYC, Intel Xeon).", "a search for resting places and paths, by the learned potential PET-MAD-S 1.6 (48 atoms): 531 s on 8 vCPUs (AMD EPYC).", "r²SCAN+rVV10 climbing elastic band in our DFT code, with a search for lower electronic states at its top (48 atoms): 1,502 s on 16 vCPUs (AMD EPYC).", "single points in our DFT code, with searches for lower electronic states, by r²SCAN+rVV10, rev-vdW-DF2, RPBE, 5 runs (1 to 48 atoms): 139 to 1,267 s each on 16 vCPUs (AMD EPYC).", "HSE06+rVV10 single point in our DFT code, started from r²SCAN+rVV10's, with searches for lower electronic states, 5 runs (1 to 48 atoms): 29 to 65 s each on one H200.", "single points in our DFT code, with searches for lower electronic states, by r²SCAN+rVV10 (47 atoms): 790 s on 16 vCPUs (AMD EPYC).", "r²SCAN+rVV10 relaxation of the solid metal in our DFT code (1 atoms): 9 s on 8 vCPUs (AMD EPYC)."]}